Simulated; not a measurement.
{"formula": "LiTaO3", "space_group": "R3c", "property": "point defect", "of": {"defect": "F on O's site"}, "method": {"name": "HSE06 supercell at one k-point, with the atoms relaxed from where r²SCAN left them after a search in PBEsol, and corrected for its size, with r²SCAN's changes of energy in a larger supercell of 190 atoms", "program": "VASP 6.6.1, with our DFT code for the band gap and the permittivities, and pydefect 0.10.1 for the correction", "known_error": "Twenty donors' levels were 0.13 eV from measured ones on average, but the eight deeper than 0.1 eV were 0.3 off and the worst 1.2; those tests had no larger supercell and no relaxation in the hybrid."}, "notes": ["Charges from +1 to −1 were calculated, in a supercell of 80 atoms whose images lie 10.3 Å apart. There, at one mean-value k-point, away from Γ, VASP relaxed twelve defect structures with PBEsol, and then, with r²SCAN, the best at each charge that the defect held. A relaxation stops, often at its first step in the second functional, once it is predicted to gain under 4 meV more in the first or 8 meV in the second, and that gain is counted. One that runs out of steps may have up to 50 meV left. The size correction (after Kumagai and Oba) uses a static permittivity of 33 to 39 by axis.", "Only the nearest neighbours are listed, so longer bonds may be left out.", "In such a compound of Ta, HSE06's gap may be too wide as well as too narrow, and the levels' depths err with it.", "The remaining notes are on the crystal's structure and ground state.", "In a wide-gap oxide of Ti, V, Nb, Ta, Mo or W, the gap in r²SCAN is typically 0 to 15% below the measured edge of absorption, by our tests.", "With spin–orbit coupling a gap in r²SCAN is usually too narrow, so it needn't be nearer the real one than the gap without."], "caution": "Some of these results are doubtful; see the notes after them.", "values": {"host_band_gap_eV": 5.41, "stable_charges": null, "transition_levels": [{"charges": "+1/0", "above_valence_band_eV": null, "below_conduction_band_eV": null}]}, "structure": {"cell": {"a": 5.136, "c": 13.8}, "sites": [["Li", "6a", 0, 0, 0], ["Ta", "6a", 0, 0, 0.2168], ["O", "18b", 0.0471, 0.3437, 0.2856]], "relaxed_in": "r²SCAN", "starting_structure": "a measured one from the Crystallography Open Database"}, "ground_state": {"method": "r²SCAN", "program": "our DFT code", "energy_above_hull_meV_per_atom": 0, "magnetic_order": "none"}, "notes_on_the_results": {"notes": ["VASP then relaxed the perfect cell and two of the defect's structures in HSE06, on the same lattice. The perfect cell's atoms moved by up to 0.02 Å, which gained 0.08 eV, and the defect's structures were given the same moves beforehand. The valence-band top is the perfect cell's highest level, moved by r²SCAN's step from its k-point to the true top. The gap of 5.41 eV is HSE06's by our DFT code on r²SCAN's structure, plus the 0.02 eV by which relaxing widened it at the cell's k-point. These values leave out spin–orbit coupling, which narrows the ground state's gap by 0.13 eV.", "The study in r²SCAN has these doubts. An electron traps itself beside it by 0.29 eV, and in the perfect crystal by perhaps 0.17 eV, so the defect hardly binds it, and the energy and levels at a charge of 0 aren't counted. The hybrid started only from its structures, so a level beside a charge of 0 isn't settled here either.", "With r²SCAN, VASP also relaxed the states that are stable or nearly so in a larger supercell, of 190 atoms whose images lie 13.7 Å apart, and corrected them likewise. That changed their energies by −0.03 eV at +1 and −0.15 eV at 0. HSE06 wasn't run in that cell, and its energies at those charges are given the same changes. A still larger cell might move a level by up to as much again, either way.", "As the Fermi level rises through the gap, the defect's charge seems to go from +1 to 0. (+1/0) isn't settled, and came out 4.86 eV above the valence-band top and 0.54 eV below the conduction-band bottom. No negative state was found to be stable in the gap (but no starting structure put a second electron into the first one's distortion).", "Counting from the valence-band top, the study from r²SCAN's energies, in HSE06's gap of 5.39 eV on r²SCAN's structure, has (+1/0) at 5.09 eV. That study's energy at a charge of 0 isn't plain r²SCAN's, whose self-interaction tends to spread a carrier. The trapped electron's energy is taken from its orbital, as calculated in the same structure without that carrier. Not all of that study's levels are settled.", "At a charge of +1, it has 2 Li at 2.08 to 2.41 Å and 2 Ta at 2.12 to 2.22 Å, where O had 2 Ta at 1.90 to 2.07 Å and 2 Li at 2.05 to 2.28 Å. At a charge of 0, with one unpaired electron and 73% of the atoms' spin on six Ta, it has 2 Li at 2.06 to 2.42 Å and 2 Ta at 2.14 to 2.19 Å, where O had 2 Ta at 1.90 to 2.07 Å and 2 Li at 2.05 to 2.28 Å.", "The defect's own relaxation in HSE06 gained 0.01 eV at +1 and 0.48 eV at 0. At a charge of 0 a carrier has a wide orbital, which in so small a cell gains up to 0.16 eV too much by exchange with itself, so it may be bound that much less.", "The following capture's numbers are only for information, and aren't settled, since its level isn't. At a charge of 0 the defect can capture a hole from the valence-band top, which frees 4.86 eV. The atoms then move, by 1.6 amu^½ Å in mass-weighted distance, and give 0.40 eV to phonons, so the emission peaks at 4.46 eV. Of that relaxation, 0.25 eV is the correction for the cell's size, mostly for the ions' polarisation beyond it. The motion and its forces are only those within the cell. By the forces that set off that motion, the phonons' mean energy is 67 meV, and so the Huang–Rhys factor is 6.1. That makes the band 0.39 eV wide at half its height in the cold, and 0.42 eV at 300 K. The two states' parabolas cross 12.3 eV up, which is the classical barrier to capture without light. Any error in HSE06's gap passes into these energies.", "The remaining notes are on the crystal's structure and ground state.", "Learned potentials relaxed some other structures of this formula and put them higher, and DFT didn't calculate them, so one may still be lower."]}, "run_times": {"this_property": ["Our DFT code, r²SCAN single point (10 atoms, 108 k-points): 4 s on 4 vCPUs (Intel Xeon 6975P-C).", "Our DFT code, HSE06 single point with band energies (10 atoms, 4×4×4 k-mesh, bands at 3 k-points): 14 s on 16 vCPUs (Intel Xeon).", "Our DFT code, r²SCAN single point with band energies (10 atoms, 6×6×6 k-mesh, bands at 4 k-points): 6 s on 4 vCPUs (AMD EPYC 9R45).", "Our DFT code, r²SCAN DFPT Γ-point phonons, permittivity and Born charges with their ground state (10 atoms, 108 k-points, 108-point k-mesh for the density and further k-points of its own for the field's response): 42 s on 4 vCPUs (Intel Xeon Platinum 8259CL).", "pydefect, finite-size charge corrections, 20 runs: 2 to 5 s each on 4 vCPUs, summing to 44 s.", "Its runs, timed or not, include those on the perfect crystal, and the semilocal search for the defect's structures."]}}